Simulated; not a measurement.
{"material": "amorphous Al₀.₆Ti₀.₄O₁.₇ on GaN", "family": "amorphous insulators on GaN and silicon carbide", "design": {"channel": "GaN", "host": "Al", "guest": "Ti", "share": 0.4, "nitrogen": 0}, "what": "one cell of amorphous Al₀.₆Ti₀.₄O₁.₇", "formula": "Al26Ti17O73", "method": "Quenched from the melt with the learned potential PET-MAD, which also gave the vibrations, and relaxed with its cell in r²SCAN (our DFT code). The gap with vibrations is from one snapshot, so its difference from the gap at rest is noisy. A gap is at Γ. It passes over one filled level for every 20 anions, and up to as many empty ones that are spread over fewer than ten atoms. The optical permittivity is from r²SCAN in VASP.", "check_against_measurements": {"summary": "Barriers for holes were compared with 18 photoemission values from three groups, mostly of simple oxides on GaN. A change of insulator within one group's values was 0.63 eV off, against 1.03 eV for predicting no change, but among the metal oxides alone it was hardly better than predicting no change. Barriers for electrons failed the same check (1.6 eV off, no better than no change), and oxynitrides, the interface's own dipole and the other properties are unchecked.", "properties": {"barrier for holes": {"bar": "missed, with an error in a change of 0.63 eV, where 0.5 was allowed and predicting no change gives 1.03", "least_change_taken_as_resolved": "0.65 eV"}}, "failed": {"barrier for electrons": "an error in a change of 1.63 eV, against a bar of 0.50 and 1.60 for predicting no change"}}, "known_limit": "Against 12 measured cases on GaN and SiC, ten of this method's conduction edges were within about 0.8 eV, as often high as low. MgO's was about 3 eV too low, and that of an oxide of Al and Ti 1.5 eV too high. So a change in the barrier for electrons between insulators was no better than predicting none.", "caveats": ["By our own rule, a cell is partly crystallised if its cations' strongest Bragg peak is over half a perfect crystal's. Glassy ones have 0.15 to 0.4 of it, and some lie between.", "The hybrid's gaps of these glasses can miss those of real films by about 2 eV either way. Silica's is 9.9 eV against a measured 8.9 (Afanas'ev and Stesmans, 2000), and MgO's barriers on GaN are 2.3 eV for holes and 0.1 for electrons, against a measured 1.2 and 2.8 (Supardan and colleagues, 2019)."], "quench_ps": 13.8, "partly_crystallised": false, "density_g_cm3": 3.024, "optical_permittivity_zz": 3.33, "gap_ev": {"r2scan": 3.386, "hse06": 4.725, "dielectric_dependent_pbe0": 6.031, "dielectric_dependent_pbe0_with_vibrations": 6.009}, "cations": {"Al": {"anions_around": 4.385, "median_bond_angstrom": 1.798}, "Ti": {"anions_around": 5.353, "median_bond_angstrom": 1.918}}, "largest_force_left_ev_angstrom": 0.047, "structure_from_learned_potential": {"lattice_angstrom": [[11.512, 0.0, 0.0], [0.0, 11.512, 0.0], [0.0, 0.0, 11.512]], "sites_fractional": [["Al", 0.0179, 0.9882, 0.8619], ["O", 0.2176, 0.8743, 0.5913], ["O", 0.5977, 0.5837, 0.739], ["O", 0.5773, 0.3202, 0.7486], ["O", 0.4879, 0.9568, 0.6276], ["O", 0.9736, 0.1267, 0.9199], ["Al", 0.8304, 0.8373, 0.9438], ["Al", 0.8699, 0.4264, 0.7311], ["O", 0.2902, 0.5081, 0.8251], ["Ti", 0.5673, 0.0855, 0.5682], ["O", 0.7226, 0.968, 0.9782], ["O", 0.5831, 0.4072, 0.5018], ["Ti", 0.9817, 0.206, 0.4745], ["Ti", 0.4232, 0.6099, 0.7601], ["O", 0.0062, 0.4976, 0.7267], ["O", 0.3484, 0.2493, 0.7891], ["O", 0.1224, 0.0737, 0.7844], ["Ti", 0.4269, 0.8226, 0.9855], ["O", 0.8203, 0.5189, 0.8475], ["O", 0.6643, 0.1994, 0.9117], ["Al", 0.8477, 0.9517, 0.4056], ["Al", 0.0223, 0.2093, 0.7847], ["O", 0.8915, 0.9099, 0.8168], ["O", 0.2742, 0.3843, 0.0372], ["Al", 0.9056, 0.8328, 0.6673], ["Al", 0.466, 0.6516, 0.1886], ["O", 0.687, 0.3431, 0.1071], ["O", 0.7904, 0.65, 0.1616], ["O", 0.6292, 0.0943, 0.1517], ["O", 0.9454, 0.7285, 0.9416], ["O", 0.8923, 0.6429, 0.3488], ["O", 0.36, 0.5589, 0.1153], ["O", 0.925, 0.4388, 0.22], ["O", 0.3476, 0.7235, 0.2582], ["Al", 0.7669, 0.9875, 0.1312], ["Ti", 0.2395, 0.0206, 0.1204], ["O", 0.8757, 0.2752, 0.7683], ["O", 0.2732, 0.1191, 0.233], ["O", 0.0426, 0.1907, 0.6269], ["Al", 0.3136, 0.4283, 0.1871], ["Al", 0.9499, 0.6114, 0.8367], ["O", 0.7107, 0.4591, 0.3415], ["Ti", 0.6029, 0.0229, 0.8772], ["O", 0.2873, 0.0804, 0.6587], ["O", 0.5417, 0.6138, 0.3175], ["O", 0.3838, 0.7441, 0.6979], ["Ti", 0.2931, 0.0919, 0.8389], ["Al", 0.5561, 0.415, 0.0928], ["O", 0.6587, 0.0704, 0.7348], ["O", 0.0093, 0.7347, 0.573], ["Al", 0.3349, 0.2283, 0.6356], ["Al", 0.8218, 0.5313, 0.2663], ["Al", 0.0514, 0.3657, 0.2264], ["Ti", 0.355, 0.901, 0.6766], ["O", 0.0566, 0.2847, 0.0879], ["Al", 0.7253, 0.6352, 0.8056], ["O", 0.1147, 0.3212, 0.8489], ["O", 0.467, 0.3865, 0.2171], ["Ti", 0.7096, 0.2023, 0.0634], ["Al", 0.4872, 0.2671, 0.8633], ["Al", 0.9886, 0.1481, 0.0722], ["O", 0.6944, 0.2317, 0.347], ["Al", 0.1525, 0.7338, 0.6248], ["O", 0.8849, 0.0894, 0.45], ["O", 0.5844, 0.5601, 0.1], ["O", 0.7156, 0.7253, 0.9323], ["O", 0.2016, 0.8957, 0.2116], ["O", 0.8448, 0.7022, 0.7328], ["O", 0.0033, 0.9513, 0.6362], ["O", 0.466, 0.1127, 0.895], ["O", 0.4629, 0.1963, 0.5647], ["O", 0.5359, 0.7672, 0.0997], ["O", 0.1228, 0.0736, 0.4476], ["O", 0.7535, 0.9774, 0.2863], ["O", 0.3755, 0.9474, 0.0604], ["O", 0.0505, 0.2436, 0.3265], ["Ti", 0.306, 0.4794, 0.5419], ["O", 0.2491, 0.3385, 0.5796], ["Ti", 0.7162, 0.2329, 0.7292], ["Ti", 0.2241, 0.7489, 0.1756], ["Ti", 0.7314, 0.3358, 0.4543], ["O", 0.3183, 0.9368, 0.8305], ["O", 0.2186, 0.6022, 0.5867], ["O", 0.3758, 0.4768, 0.4033], ["Ti", 0.5318, 0.4684, 0.3563], ["O", 0.4384, 0.6393, 0.9139], ["O", 0.8561, 0.8627, 0.103], ["O", 0.0713, 0.064, 0.1664], ["O", 0.0631, 0.7017, 0.1645], ["O", 0.9472, 0.8519, 0.3365], ["O", 0.433, 0.4882, 0.6443], ["O", 0.0842, 0.5731, 0.9148], ["O", 0.5777, 0.0361, 0.424], ["O", 0.122, 0.7509, 0.7761], ["Al", 0.3598, 0.5024, 0.9675], ["Al", 0.1735, 0.286, 0.9893], ["O", 0.7008, 0.2015, 0.5771], ["O", 0.8257, 0.8486, 0.5232], ["Ti", 0.113, 0.7496, 0.9314], ["O", 0.0933, 0.906, 0.9633], ["Al", 0.668, 0.6793, 0.0708], ["O", 0.2615, 0.7512, 0.0149], ["Al", 0.923, 0.7458, 0.4521], ["Al", 0.5889, 0.4469, 0.6523], ["Ti", 0.9235, 0.7489, 0.2066], ["Al", 0.1381, 0.4733, 0.8118], ["O", 0.1849, 0.4255, 0.2563], ["O", 0.8901, 0.3328, 0.4809], ["O", 0.5295, 0.8824, 0.8799], ["O", 0.2281, 0.1392, 0.982], ["Al", 0.1342, 0.1172, 0.3003], ["O", 0.8445, 0.1268, 0.1137], ["O", 0.4819, 0.3888, 0.9602], ["Ti", 0.1273, 0.0313, 0.6035], ["Al", 0.65, 0.0935, 0.3073], ["O", 0.7451, 0.4119, 0.6465]]}, "structure_after_r2scan": {"lattice_angstrom": [[11.68, -0.157, -0.35], [-0.157, 11.477, -0.176], [-0.35, -0.176, 11.007]], "sites_fractional": [["Al", 0.0137, 0.9762, 0.834], ["O", 0.2101, 0.8605, 0.5947], ["O", 0.5898, 0.5741, 0.7379], ["O", 0.576, 0.3176, 0.756], ["O", 0.4769, 0.9509, 0.6068], ["O", 0.9732, 0.1143, 0.9062], ["Al", 0.8243, 0.8325, 0.9392], ["Al", 0.869, 0.4205, 0.7215], ["O", 0.2803, 0.5135, 0.8307], ["Ti", 0.5522, 0.0856, 0.5547], ["O", 0.727, 0.9606, 0.9695], ["O", 0.5745, 0.3994, 0.4933], ["Ti", 0.972, 0.2045, 0.4777], ["Ti", 0.4177, 0.6034, 0.7619], ["O", 0.0028, 0.4945, 0.7278], ["O", 0.3334, 0.252, 0.7789], ["O", 0.135, 0.0782, 0.7901], ["Ti", 0.4294, 0.8408, 0.9911], ["O", 0.8205, 0.5078, 0.8493], ["O", 0.7061, 0.1954, 0.9159], ["Al", 0.8449, 0.9416, 0.3979], ["Al", 0.0218, 0.2088, 0.7866], ["O", 0.8769, 0.8957, 0.8092], ["O", 0.2745, 0.399, 0.0561], ["Al", 0.9018, 0.8155, 0.6649], ["Al", 0.4766, 0.6737, 0.2068], ["O", 0.6869, 0.3659, 0.0984], ["O", 0.7913, 0.6398, 0.1464], ["O", 0.6406, 0.1036, 0.1302], ["O", 0.9387, 0.7233, 0.9564], ["O", 0.9162, 0.6294, 0.3281], ["O", 0.354, 0.5824, 0.1387], ["O", 0.9122, 0.4123, 0.2109], ["O", 0.3741, 0.7591, 0.2788], ["Al", 0.7739, 0.9911, 0.1241], ["Ti", 0.2584, 0.0357, 0.1375], ["O", 0.8771, 0.271, 0.7588], ["O", 0.2777, 0.1367, 0.261], ["O", 0.0464, 0.1825, 0.6276], ["Al", 0.313, 0.4502, 0.2197], ["Al", 0.9475, 0.6032, 0.8471], ["O", 0.7153, 0.4653, 0.3456], ["Ti", 0.6055, 0.0368, 0.8852], ["O", 0.2854, 0.072, 0.6468], ["O", 0.5522, 0.632, 0.3433], ["O", 0.385, 0.7375, 0.6955], ["Ti", 0.2932, 0.0949, 0.8423], ["Al", 0.5533, 0.4233, 0.0926], ["O", 0.6433, 0.074, 0.7312], ["O", 0.0059, 0.7247, 0.5717], ["Al", 0.3222, 0.2228, 0.6182], ["Al", 0.8233, 0.5199, 0.2514], ["Al", 0.048, 0.3624, 0.2309], ["Ti", 0.3563, 0.8932, 0.6733], ["O", 0.0619, 0.2776, 0.09], ["Al", 0.7258, 0.6206, 0.8001], ["O", 0.1149, 0.3226, 0.856], ["O", 0.4708, 0.3934, 0.2169], ["Ti", 0.733, 0.2229, 0.0764], ["Al", 0.4685, 0.2822, 0.8554], ["Al", 0.9961, 0.1374, 0.0653], ["O", 0.7066, 0.2313, 0.332], ["Al", 0.148, 0.7185, 0.6298], ["O", 0.8812, 0.0797, 0.4562], ["O", 0.575, 0.5712, 0.1159], ["O", 0.7085, 0.7199, 0.9243], ["O", 0.2204, 0.9085, 0.2234], ["O", 0.8435, 0.6833, 0.7271], ["O", 0.0113, 0.9373, 0.6674], ["O", 0.4757, 0.1346, 0.8991], ["O", 0.4532, 0.1971, 0.5615], ["O", 0.5452, 0.7806, 0.1064], ["O", 0.1147, 0.0538, 0.4469], ["O", 0.7435, 0.974, 0.2796], ["O", 0.3914, 0.9667, 0.0751], ["O", 0.0486, 0.2406, 0.335], ["Ti", 0.295, 0.4712, 0.5194], ["O", 0.2413, 0.3249, 0.5418], ["Ti", 0.7132, 0.2314, 0.7334], ["Ti", 0.2456, 0.7605, 0.1897], ["Ti", 0.7285, 0.3346, 0.4566], ["O", 0.3214, 0.94, 0.8324], ["O", 0.2138, 0.5919, 0.5755], ["O", 0.3734, 0.4879, 0.3817], ["Ti", 0.5435, 0.4815, 0.3538], ["O", 0.4365, 0.645, 0.9208], ["O", 0.8596, 0.8651, 0.1031], ["O", 0.0871, 0.0611, 0.1617], ["O", 0.0819, 0.7157, 0.1536], ["O", 0.9428, 0.8462, 0.3254], ["O", 0.4186, 0.4725, 0.6398], ["O", 0.0782, 0.5676, 0.9367], ["O", 0.556, 0.0479, 0.3981], ["O", 0.1222, 0.7267, 0.7864], ["Al", 0.3523, 0.5164, 0.9825], ["Al", 0.1811, 0.2904, 0.0019], ["O", 0.689, 0.1966, 0.5691], ["O", 0.8282, 0.8353, 0.5128], ["Ti", 0.1118, 0.7488, 0.9499], ["O", 0.0872, 0.9026, 0.9505], ["Al", 0.6611, 0.6828, 0.0669], ["O", 0.2705, 0.7675, 0.0218], ["Al", 0.9263, 0.738, 0.4382], ["Al", 0.5761, 0.4369, 0.6515], ["Ti", 0.9327, 0.74, 0.1815], ["Al", 0.1312, 0.4756, 0.8238], ["O", 0.1759, 0.4349, 0.2709], ["O", 0.8858, 0.3319, 0.4997], ["O", 0.5249, 0.8976, 0.8808], ["O", 0.2448, 0.1493, 0.9944], ["Al", 0.1354, 0.119, 0.3084], ["O", 0.8598, 0.1261, 0.1217], ["O", 0.4691, 0.4049, 0.9558], ["Ti", 0.1308, 0.0193, 0.6054], ["Al", 0.6476, 0.0929, 0.2942], ["O", 0.7337, 0.4061, 0.6445]]}, "run_times": ["r²SCAN and HSE06 on the channel's crystal in our DFT code (4 atoms): 11 s on 16 vCPUs (Intel Xeon).", "melt, quench and vibrations of the glass with PET-MAD, 6 runs (116 atoms): 2,642 to 3,675 s each on 4 vCPUs (AMD EPYC).", "r²SCAN relaxation of the glass in our DFT code, 6 runs (116 atoms): 158 to 396 s each on 16 vCPUs (AMD EPYC, Intel Xeon).", "levels of the glass in our DFT code, once with HSE06 and twice with dielectric-dependent PBE0, 6 runs (116 atoms): 231 to 496 s each on 16 vCPUs (AMD EPYC, Intel Xeon).", "melt and quench of the insulator on the channel with PET-MAD, 10 runs (293 atoms): 660 to 1,867 s each on 16 vCPUs (AMD EPYC, Intel Xeon).", "r²SCAN relaxation of the stack in our DFT code, 10 runs (383 atoms): 359 to 759 s each on 16 vCPUs (AMD EPYC, Intel Xeon)."]}